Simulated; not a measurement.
{"formula": "Ag2SiSe3", "space_group": "Cmc2_1", "property": "effective masses", "method": {"name": "r²SCAN+rVV10 without spin–orbit coupling or phonons, as the bare bands' conductivity masses, averaged over each edge's carriers at 300 K", "program": "The DFT code and BoltzTraP2 26.3.1", "known_error": "In our tests against HSE06 with spin–orbit coupling, r²SCAN's mean masses were 8% off for the electrons of 12 semiconductors and 13% off for the holes of nine, which were mostly too light."}, "notes": ["A carrier's mass is the harmonic mean over directions.", "The distance to the next band is the least at one k-point, among the states within 0.1 eV of the edge.", "Coordinates of k are in the reciprocal axes of the conventional cell.", "The remaining notes are on the crystal's structure and ground state.", "r²SCAN+rVV10 puts Cu's and Ag's filled d levels too high, so such a compound's gap is typically 0.6 to 1.1 eV too narrow, and can close."], "values": {"electron_mass_mₑ": 0.16, "electron_masses_by_direction_mₑ": {"along c": 0.11, "along b": 0.2, "along a": 0.23}, "electron_density_of_states_mass_mₑ": 0.16, "effective_density_of_conduction_states_at_300_K_per_cm3": 1.6e+18, "conduction_bottom_at": "Γ", "distance_to_the_next_conduction_band_eV": 1.02, "hole_mass_mₑ": 0.83, "hole_masses_by_direction_mₑ": {"along a": 0.39, "along c": 1.5, "along b": 2.7}, "hole_density_of_states_mass_mₑ": 1.4, "effective_density_of_valence_states_at_300_K_per_cm3": 4.2e+19, "valence_top_at": "zone-boundary point k = (1, 0, 0)", "distance_to_the_next_valence_band_eV": 0.2}, "structure": {"cell": {"a": 11.922, "b": 7.333, "c": 6.635}, "sites": [["Ag", "8b", 0.1435, 0.1347, 0], ["Si", "4a", 0, 0.3433, 0.4625], ["Se", "4a", 0, 0.3645, 0.8232], ["Se", "8b", 0.1601, 0.2025, 0.3851]], "relaxed_in": "r²SCAN+rVV10", "starting_structure": "a calculated one, made by putting other elements into a structure from the Materials Project or the Crystallography Open Database and relaxing it with the learned potential PET-OMat"}, "ground_state": {"method": "r²SCAN+rVV10", "program": "dft", "energy_above_hull_meV_per_atom": 40, "magnetic_order": "none"}, "notes_on_the_results": {"notes": ["The remaining notes are on the crystal's structure and ground state.", "Another structure of this formula, one built by analogy with a form of Ag₂SiS₃, in space group P2_1/c, lies 18 meV per atom below the crystal."]}, "run_times": {"this_property": ["r²SCAN+rVV10 single point with band energies, 6 runs (12 atoms, 96 k-points): from 14 s (bands at 45 k-points) to 38 s (bands at 320 k-points) on 16 vCPUs (AMD EPYC), summing to 3.1 min.", "BoltzTraP2, band interpolation and Boltzmann transport (12 atoms, 3 bands, 507 irreducible k-points): 13 s on 4 vCPUs (Intel Xeon).", "Together these used 50 vCPU-minutes."]}}